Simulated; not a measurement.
{"film": "amorphous In–Ga–Zn oxide (In:Ga:Zn = 1:4:1)", "defect": "one added H", "series": "Added H atoms in amorphous In–Ga–Zn oxide (In:Ga:Zn = 1:4:1), from site to site", "method": "Plane-wave PAW DFT in our DFT code, at the one k-point (¼, ¼, ¼) and at the film's own fixed lattice. r²SCAN found the structures, with the middle of a smooth cutoff at 330 eV in the searches and then at 540 eV. HSE06, DD-PBE0 and HISS are single points at those structures, at 510 eV. DD-PBE0 has 1/ε∞ = 0.294 of exact exchange, by the film's calculated ε∞, and HISS is a double range-separated hybrid. An even number of electrons was relaxed without spin, and then tested for a lower magnetic state in r²SCAN, but in the hybrids only at saddles with a narrow gap. \"HSE06, relaxed\" is no single point, but has each structure converged again in HSE06. At each charge DFT relaxed starting structures about the site, and for a full shell that stayed there a learned potential proposed more. The lowest form at the site was taken, which needn't be the lowest in the cell. Where hops were searched, it then settled, step by step, into any lower minimum that it reaches with its electrons kept, either over less than 0.2 eV or, if that minimum is no hop away, by a way no higher than its lowest hop. Values are for the settled form unless they say otherwise. H was searched throughout one sphere, of radius 3.5 Å about an O, so its forms lie at different places. At +1 it's a hydroxyl. At −1 it was searched as H⁻ on metal, and separately as a hydroxyl beside two electrons that metals trap within 4.2 Å of the H, and a level takes the lower of those in each method unless it says otherwise. That second search mostly began by drawing two metals together as the O between them made way. It had no learned potential, hops or settling, so how fast its form arises is unknown, and charge 0 wasn't started from it. A formation energy has the Fermi level at the conduction edge, counts O from ½O₂ and H from ½H₂ at rest, and has Kumagai and Oba's correction for a charge's images. A level (q/q′) is the Fermi level at which those charges tie. Levels are counted from the same method's conduction edge in the perfect cell, with its atoms at rest, so a negative one is in the gap and a positive one in the band. That edge is at Γ, from a 2×2×2 mesh. Electrons that spread over more than a quarter of the atoms are the band's, and give no value. Atoms' shares and charges, lengths and harmonic wavenumbers are r²SCAN's. A free energy adds the ideal gas and three modes for each atom that comes or goes, and no other change in the film's vibrations or edges. To see whether the glass itself had relaxed, each full shell's form was undone, with any missing O put back in the best of up to 25 holes. A form one hop away wasn't, and may include such a gain. It's the end of one of the lowest few hops, and others may end lower. In, Ga and Zn count as bonded to O within 2.65, 2.35 and 2.5 Å, and to H within 2.45, 2.2 and 2.25. A bond to O is broken or made if it passes that by 0.15 Å on both sides. Coordinates are in Å from the O, the vacant site, the H or the middle of two H.", "film's_making": "The film is modelled by 8 cubic, periodic and stoichiometric cells of 174 atoms, with no surface and no hydrogen of their own. A learned potential cooled each from a melt, at 10 K/ps from 1,900 to 700 K, at no pressure. r²SCAN relaxed the cells to zero pressure, though a cube keeps a shear stress of about 1 GPa, and aged them: it put a vacancy (neutral, and +2) or a proton at each O, or a hydride beside each metal atom, relaxed, undid that and relaxed again, and kept any form that was over 0.04 eV lower with no O–O or metal–metal bond. A wider search can still find lower ones. A sputtered or ALD film isn't made so, and its structure may differ.", "known_errors": "At 34 sites r²SCAN's search was repeated with twice the effort and another seed. Of their 60 forms, 49 kept their energy within 0.05 eV. Seven came out lower, by up to 0.4 eV (about 30% of r²SCAN's gap), and four higher, by up to 0.75. Forms in five compositions were relaxed again in cells eight times as large, in r²SCAN at the lower cutoff and with no new search. Some bare vacancies then gave their electrons to the band, and fell by 0.4 to 1.5 eV (30% of r²SCAN's gap or more), so the small cell can hold forms that a film wouldn't. They were all three neutral ones whose filled level lay within 0.3 eV of the conduction edge, three of 13 from there to 0.7, and seven of nine at +1 within 0.6, but none of 13 deeper forms. With electrons kept at the defect, 39 levels moved by 0.05 eV (root mean square; 4% of that gap), and 81 formation energies by 0.06, but 20 others, in which more than five atoms move over 0.5 Å, by 0.18 (15%). At the same structures, 16 r²SCAN levels differed in VASP by 0.04 eV, and 40 formation energies by 0.07 (root mean squares; 3 and 5% of the gap). From each method's conduction edge, 29 levels lay on average 0.57 eV higher in r²SCAN than in the RPA with G₀W₀'s edge, and 0.40 higher in HSE06 (19 and 14% of G₀W₀'s gap). DD-PBE0's and HISS's differed from the RPA's by 2 and 5% of it (root mean squares), though their gaps are 17% wider. Those tests were made before the hydroxyl was searched at −1. With about twice the starts its energy stayed within 0.05 eV at 17 of 24 sites, fell at six, by up to 0.3 eV (about 25% of r²SCAN's gap), and rose at one, by 0.4. A site then also starts from the whole cell's other minima, which lowered about one in eight, by a median of 0.3 eV and up to 1.2. Others may be missed by as much. In cells eight times as large, 20 forms with two electrons trapped beside one H were relaxed again too. Five of the nine whose filled level lay over r²SCAN's conduction edge or within 0.3 eV of it gave them to the band, but none of 11 deeper ones. With their electrons kept, their levels moved by 0.05 eV (root mean square; 3% of r²SCAN's gap). With the hydroxyl, 13 r²SCAN levels differed in VASP by 0.02 eV (2% of the gap), and 11 lay on average 0.57 eV over the RPA's, HSE06's 0.36 over, DD-PBE0's 0.04 under and HISS's 0.06 over (19, 12, 1 and 2% of G₀W₀'s gap). The correction for images puts its whole charge at the H, which by a model of two point charges lowers its level by about 0.02 eV.", "lab_check": "We found no measured thermodynamic level or formation energy of this defect in an amorphous film, so those and their trends with composition are unchecked. r²SCAN and HSE06 make H a shallow donor in crystalline ZnO, In₂O₃ and β-Ga₂O₃, as H or muonium is observed to be, while DD-PBE0 and HISS put its (+1/−1) level 0.3 eV under β-Ga₂O₃'s conduction edge. In dense amorphous InGaZnO₄ each method makes the lowest H⁺ stabler than the lowest H⁻ up to the conduction edge, in all eight cells, and in HSE06 no neutral atom was stable at any of 58 sites, as measured carriers and muons imply. A hydroxyl beside two trapped electrons, which was searched after that check, is stabler than the cell's lowest H⁺ at the edge in one of them in DD-PBE0 and HISS, and in none in r²SCAN or HSE06. With no bar set, H⁻'s filled level there (at the 50 or so sites where it stood out from the valence band) was on average 27% shallower in HSE06 than a measured state that grows with H but may be OH's, and 3 to 6% deeper in HISS and DD-PBE0. Five of hydrogen's harmonic wavenumbers in crystalline ZnO and In₂O₃ were 5.3% from measured ones in r²SCAN (root mean square, with the stretches' anharmonicity taken out), which just misses our bar of 5%. HSE06's gap of amorphous InGaZnO₄ is 21% under measured ones, and DD-PBE0's and HISS's are 8 to 9% over.", "cell": {"atoms": "In12 Ga48 Zn12 O102", "side_Å": 12.91, "film's_density_g/cm³": 5.53}, "site": "cell 1, site 158, an O that was chosen at random, apart from its cell's others", "cell's_gap_eV": {"r²SCAN": 2.08, "HSE06": 3.2, "DD-PBE0": 4.34, "HISS": 4.18, "HSE06, relaxed": 3.25}, "calculated_static_permittivity_in_the_correction": 11.9, "charges": [{"charge": "+1", "starting_structures": "54, of which 13 went to another place or bonding", "hydrogen_is": "a hydroxyl", "hydrogen": [{"nearest_O_Å": 0.976, "next_O_Å": 2.06, "between_those_O_Å": 2.95, "nearest_O's_metals": "Ga at 1.97 Å (5 O), Ga at 2.03 Å (5 O)", "Bader_charge_e": 0.6}], "from_the_chosen_site_Å": 2.28, "film's_change": {"furthest_move": "O by 0.27 Å"}, "atoms_within_3.5_Å_xyz": "H 0.00 0.00 0.00; O 0.38 -0.57 -0.70; O -0.37 1.89 0.74; Ga 1.32 0.62 -2.04; Ga 2.03 -1.49 -0.15; O -2.47 -0.01 -0.57; Ga -1.61 -0.66 -2.10; Ga -2.09 1.76 -0.04; Ga 1.34 2.46 0.36; O -0.48 0.69 -2.80; O 2.81 0.11 -0.91; O 2.20 -1.06 1.75; O 1.41 2.43 -1.50; O 0.50 -3.24 0.29; O -2.54 1.04 1.90; Ga 2.02 0.44 2.74; O 0.33 0.40 3.46", "H's_wavenumbers_cm⁻¹": [3546, 954, 779], "formation_energy_eV": {"r²SCAN": -0.54, "HSE06": -0.32, "DD-PBE0": 0.14, "HISS": 0.01, "HSE06, relaxed": -0.28}, "of_which_the_images'_correction_in_r²SCAN_eV": 0.13, "to_add_for_a_free_energy_eV": {"for its H, against 0.05 bar of H₂": {"100 °C": 0.44, "250 °C": 0.57}}}, {"charge": "0", "searched_without": "any start from the hydroxyl beside trapped electrons, which with one electron may be a form too, and the lowest", "starting_structures": "2, of which 2 gave electrons to the conduction band", "no_form": "r²SCAN found none here, and the hybrids weren't tried."}, {"charge": "−1", "searched_as": "H⁻ on metal", "starting_structures": "45, of which 10 went to another place or bonding and 4 gave electrons to the conduction band", "hydrogen_is": "H on metal", "hydrogen": [{"nearest_O_Å": 2.44, "its_metals": "Ga at 1.62 Å (5 O), Ga at 2.19 Å (4 O)", "Bader_charge_e": -0.46}], "from_the_chosen_site_Å": 3.41, "film's_change": {"furthest_move": "O by 1.58 Å", "move_over_0.5_Å": "2 O and 1 Zn", "bonds_broken": "1 Ga–O and 2 Zn–O", "bonds_made": "1 In–O and 1 Ga–O"}, "atoms_within_3.5_Å_xyz": "H 0.00 0.00 0.00; Ga 0.42 -0.63 -1.43; Ga 0.61 1.18 1.74; O 1.16 -0.50 2.08; O -1.10 0.07 -2.39; O 1.35 1.00 -2.06; O 1.93 -1.82 -0.81; O 1.07 2.51 0.59; O -0.90 -2.50 -0.93; O -1.11 1.19 2.39; O -1.81 -1.67 2.06; Ga -0.02 3.13 -0.79; Ga -2.12 -2.55 0.47; O -1.79 2.84 -0.36; In 2.75 -1.51 1.27; Ga -0.09 -2.01 2.83", "H's_wavenumbers_cm⁻¹": [1656, 791, 707], "highest_filled_Kohn–Sham_level_with_over_8%_on_H,_where_near_or_over_the_valence_edge_eV": {"r²SCAN": -1.53, "HSE06": -2.44, "DD-PBE0": -3.53, "HISS": -3.25, "HSE06, relaxed": -2.44}, "formation_energy_eV": {"r²SCAN": 1.21, "HSE06": 1.15, "DD-PBE0": 0.71, "HISS": 0.93, "HSE06, relaxed": 1.11}, "of_which_the_images'_correction_in_r²SCAN_eV": 0.06, "to_add_for_a_free_energy_eV": {"for its H, against 0.05 bar of H₂": {"100 °C": 0.31}}}, {"charge": "−1", "searched_as": "a hydroxyl beside two trapped electrons", "starting_structures": "88, of which 25 went to another place or bonding, 13 gave electrons to the conduction band and 6 trapped their charge elsewhere in the film", "hydrogen_is": "a hydroxyl", "hydrogen": [{"nearest_O_Å": 0.969, "next_O_Å": 2.34, "between_those_O_Å": 3.14, "nearest_O's_metals": "Ga at 1.92 Å (5 O), Ga at 2.02 Å (4 O)", "Bader_charge_e": 0.58}], "trapped_electrons": {"of_the_highest_filled_level": "In with 4 O has 22% (and gains 0.65 e), Ga with 4 O has 18% (and gains 0.43 e)", "closest_of_those_metals": "In–Ga at 2.66 Å, against 3.21 in the perfect film"}, "from_the_chosen_site_Å": 2.51, "film's_change": {"furthest_move": "O by 1.17 Å", "move_over_0.5_Å": "2 O and 1 Zn", "bonds_broken": "4 In–O and 1 Zn–O", "bonds_made": "1 Zn–O"}, "atoms_within_3.5_Å_xyz": "H 0.00 0.00 0.00; O 0.78 -0.53 0.24; O -0.62 2.24 -0.28; O -0.03 -0.40 -2.31; Ga 1.47 -1.18 -1.43; Ga 1.88 0.40 1.66; O 0.18 0.69 2.53; Ga 1.16 2.60 -0.69; O 2.19 2.00 0.72; O 2.38 0.51 -1.90; In -1.17 2.15 1.90; O -2.76 1.21 0.85; O 0.10 -3.02 -0.83; Ga -1.10 -3.01 0.59; O -0.90 -2.20 2.24; Ga -2.27 2.09 -1.14; O -2.75 0.40 -1.80; Ga 0.89 0.95 -3.19", "H's_wavenumbers_cm⁻¹": [3689, 944, 619], "trapped_electrons'_Kohn–Sham_level_eV": {"r²SCAN": -0.61, "HSE06": -1.25, "DD-PBE0": -2.24, "HISS": -1.78, "HSE06, relaxed": -1.35}, "formation_energy_eV": {"r²SCAN": 0.46, "HSE06": 0.21, "DD-PBE0": -0.22, "HISS": 0.01, "HSE06, relaxed": 0.17}, "of_which_the_images'_correction_in_r²SCAN_eV": 0.1, "to_add_for_a_free_energy_eV": {"for its H, against 0.05 bar of H₂": {"100 °C": 0.44}}, "relaxed_at_+1,_in_r²SCAN_at_the_lower_cutoff": {"over_the_form_given_at_+1_eV": 0.51, "film's_furthest_atom_from_its_first_place_Å": 0.62}}], "level_(+1/−1)_from_the_conduction_edge_eV": {"r²SCAN": 0.5, "HSE06": 0.27, "DD-PBE0": -0.18, "HISS": 0.0, "HSE06, relaxed": 0.22}, "that_level_with_each_form_at_−1_eV": {"searched as H⁻ on metal": {"r²SCAN": 0.87, "HSE06": 0.74, "DD-PBE0": 0.29, "HISS": 0.46, "HSE06, relaxed": 0.7}, "searched as a hydroxyl beside two trapped electrons": {"r²SCAN": 0.5, "HSE06": 0.27, "DD-PBE0": -0.18, "HISS": 0.0, "HSE06, relaxed": 0.22}}, "stable_charge_at_the_conduction_edge,_before_any_hop": {"r²SCAN": "+1", "HSE06": "+1", "DD-PBE0": "−1", "HISS": "+1", "HSE06, relaxed": "+1"}, "those_methods_agree_on_it": false, "notes": ["In the first form at −1, the film doesn't go back once the defect is undone, but in r²SCAN stays 0.20 eV over where it began."], "note_on_the_runs": "A run of rough relaxations has up to four, with the time of all and the steps of the longest.", "run_times": ["rough r²SCAN relaxations of a search, in our DFT code, 55 runs (174 to 175 atoms): 75 to 2,685 s each on 4 vCPUs (AMD EPYC, Intel Xeon).", "relaxations with a learned potential, and not DFT, 2 runs (175 atoms): 5 s each on one shared H100.", "r²SCAN relaxation and single point, in our DFT code, 4 runs (174 to 175 atoms): 174 to 834 s each on 8 vCPUs (AMD EPYC, Intel Xeon).", "single points in HSE06, DD-PBE0, HISS, with the search for lower states, in our DFT code, 3 runs (175 atoms): 43 to 59 s each on one H100.", "HSE06 relaxation and single point, in our DFT code, 3 runs (175 atoms): 23 to 38 s each on one H100.", "r²SCAN force constants by finite differences, in our DFT code, 3 runs (175 atoms): 173 to 1,113 s each on 8 vCPUs (AMD EPYC, Intel Xeon).", "the molecule H₂ in each method, in our DFT code (2 atoms): 68 s on one H200.", "rough r²SCAN relaxations of a search, in our DFT code (174 atoms): 8 s on one H200.", "r²SCAN relaxation and single point, in our DFT code (174 atoms): 13 s on one H100.", "single points in HSE06, DD-PBE0, HISS, with the search for lower states, in our DFT code (174 atoms): 50 s on one H200.", "HSE06 relaxation and single point, in our DFT code (174 atoms): 20 s on one H200.", "single points in r²SCAN, HSE06, DD-PBE0, HISS, with the search for lower states, in our DFT code (174 atoms): 117 s on one H200.", "single points in HSE06, with the search for lower states, in our DFT code (174 atoms): 35 s on one H200."]}